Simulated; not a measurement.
{"formula": "Y2Cu3AlGe4", "space_group": "P-4m2", "property": "electric field gradients and quadrupole couplings", "method": {"name": "r²SCAN", "program": "dft", "known_error": "In our tests on 74 crystals, 83 quadrupole couplings of various elements lay typically 10% from the measured ones, and within 25% four times in five, though small ones can be far off."}, "notes": ["The gradients are for atoms at rest. Vzz is the tensor's principal value of largest size. A coupling is the size of eQVzz/h, for the isotope's tabulated quadrupole moment Q (Stone, IAEA, INDC(NDS)-0833, 2021). A site's number counts its element's sites in the structure's order."], "caution": "Some of these results are doubtful; see the notes after them.", "structure": {"cell": {"a": 4.076, "c": 10.403}, "sites": [["Y", "2g", 0, 0.5, 0.2588], ["Cu", "1a", 0, 0, 0], ["Cu", "2g", 0, 0.5, 0.6312], ["Al", "1b", 0.5, 0.5, 0], ["Ge", "1c", 0.5, 0.5, 0.5], ["Ge", "1d", 0, 0, 0.5], ["Ge", "2g", 0, 0.5, 0.8551]], "relaxed_in": "r²SCAN", "starting_structure": "a calculated one from the Alexandria database"}, "values": {"sites": {"Y": {"Vzz_1e21_V_per_m2": 3.27, "asymmetry": 0.04}, "Cu1": {"Vzz_1e21_V_per_m2": -2.06, "asymmetry": 0.0, "Vzz_axis": "along c", "isotope": "63Cu", "quadrupole_coupling_size_MHz": 10.9, "highest_NQR_line_MHz": 5.47}, "Cu2": {"Vzz_1e21_V_per_m2": -0.61, "asymmetry": 0.87, "Vzz_axis": "along c (towards a neighbouring Ge)", "isotope": "63Cu", "quadrupole_coupling_size_MHz": 3.22, "highest_NQR_line_MHz": 1.8}, "Al": {"Vzz_1e21_V_per_m2": -1.1, "asymmetry": 0.0, "isotope": "27Al", "quadrupole_coupling_size_MHz": 3.89, "highest_NQR_line_MHz": 1.17}, "Ge1": {"Vzz_1e21_V_per_m2": -11.1, "asymmetry": 0.0, "isotope": "73Ge", "quadrupole_coupling_size_MHz": 52.4, "highest_NQR_line_MHz": 8.73}, "Ge2": {"Vzz_1e21_V_per_m2": -11.8, "asymmetry": 0.0, "isotope": "73Ge", "quadrupole_coupling_size_MHz": 56.1, "highest_NQR_line_MHz": 9.34}, "Ge3": {"Vzz_1e21_V_per_m2": 0.94, "asymmetry": 0.5, "isotope": "73Ge", "quadrupole_coupling_size_MHz": 4.44, "highest_NQR_line_MHz": 0.725}}}, "ground_state": {"method": "r²SCAN", "program": "dft", "energy_above_hull_meV_per_atom": 47, "magnetic_order": "none"}, "notes_on_the_results": {"notes": ["At Cu2, a coarser mesh of k-points changes the gradient by 5%.", "By Löwdin's projections, Cu1's d orbitals hold 9.72 electrons, and dxy + dx²−y² − (dxz + dyz)/2 − dz² is 0.00, with z along the axis of Vzz; Cu2's d orbitals hold 9.69 electrons, and dxy + dx²−y² − (dxz + dyz)/2 − dz² is +0.01, with z along the axis of Vzz. These counts move charge from anions to cations, so they compare only between sites with like neighbours, and to about 0.03 electron. A positive imbalance makes Vzz more positive, but uneven p orbitals, which aren't counted, often outweigh it.", "At Y, Al, Ge1, Ge2 and Ge3, a coarser mesh of k-points may change the gradient by up to a quarter, or by 0.04 × 10²¹ V/m² where it is small.", "Where the asymmetry is near 1, Vzz's sign and axis say little."]}, "run_times": {"this_property": ["r²SCAN single point with electric field gradients (10 atoms, 2,250 k-points): 35 s on 16 vCPUs (AMD EPYC).", "r²SCAN single point with electric field gradients (10 atoms, 1,024 k-points): 57 s on 4 vCPUs (AMD EPYC).", "r²SCAN single point (10 atoms, 486 k-points): 49 s on 4 vCPUs (AMD EPYC).", "Together these used 16 vCPU-minutes."]}}